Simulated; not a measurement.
{"formula": "C9H7NO2", "space_group": "P2_1", "property": "orbital make-up of the electronic states", "method": {"name": "r²SCAN+rVV10, with Löwdin's projections of the states", "program": "our DFT code", "known_error": "In our tests on 61 crystals, our DFT code and VASP agreed within 0.05 eV on a centre and 1 point on a share nine times in ten, but another choice of orbitals often changes a share by 10 to 60% of itself, and typically moves a centre by 0.1 eV, or by 0.3 for an early metal's d and 0.7 for a metal's p."}, "notes": ["Our DFT code projects the states on free atoms' orbitals, made orthogonal by Löwdin's method, and our own script averages over energy, so counts and shares are approximate.", "A shell's centre is the mean energy of the middle 80% of its filled states, over all its element's atoms, and its marks are the means around their 10% and 90% points. Its count includes its share of the bonds, so a formally empty shell has one too.", "Energies are from the valence-band top, and states are counted down to −12 eV. A shell may have gaps between its marks, so its centre is a mean and needn't be a level. Weight in a distant band can pull a mark far out, and the centre too.", "The shares of the highest filled and the lowest empty state are means over any states that are degenerate with them. Those within 0.3 eV can differ, since a flatter band nearby can outweigh that state.", "The rest of the states lies in shells that aren't named, such as most elements' outer s, or in no orbital, as between the atoms.", "The remaining notes are on the crystal's structure and ground state.", "In a crystal of molecules, the gap in r²SCAN+rVV10 was typically 35 to 45% narrower than by G₀W₀ in our tests."], "caution": "Some of these results are doubtful; see the notes after them.", "values": {"filled_shells": {"C 2p": {"electrons_per_atom": 2.7, "centre_eV": -4.57, "lower_mark_eV": -9.0, "upper_mark_eV": -0.8}, "H 1s": {"electrons_per_atom": 0.7, "centre_eV": -4.97, "lower_mark_eV": -9.1, "upper_mark_eV": -2.6}, "O 2p": {"electrons_per_atom": 4.6, "centre_eV": -3.07, "lower_mark_eV": -6.4, "upper_mark_eV": -0.5}, "N 2p": {"electrons_per_atom": 3.4, "centre_eV": -5.05, "lower_mark_eV": -10.6, "upper_mark_eV": -0.4}}, "shares_within_0.3_eV_of_the_valence_band_top_percent": {"C 2p": 63, "N 2p": 21, "O 2p": 11, "H 1s": 4, "the rest": 1}, "shares_within_0.3_eV_of_the_conduction_band_bottom_percent": {"C 2p": 70, "O 2p": 27, "the rest": 2}, "shares_of_the_highest_filled_state_percent": {"C 2p": 74, "N 2p": 20, "H 1s": 4, "O 2p": 2, "the rest": 1}, "shares_of_the_lowest_empty_state_percent": {"C 2p": 70, "O 2p": 28, "the rest": 2}}, "structure": {"cell": {"a": 3.738, "b": 7.856, "c": 12.067, "beta": 96}, "sites": [["C", "2a", -0.0073, 0, 0.2151], ["C", "2a", -0.0139, 0.101, 0.3103], ["C", "2a", 0.1402, 0.5368, 0.5934], ["C", "2a", 0.1308, 0.3348, 0.7789], ["C", "2a", 0.1673, 0.1985, 0.8641], ["C", "2a", 0.2669, 0.37, 0.5884], ["C", "2a", 0.26, 0.2713, 0.6827], ["C", "2a", 0.3918, 0.0955, 0.7062], ["C", "2a", 0.445, 0.9102, 0.8774], ["H", "2a", 0.0874, 0.0487, 0.1392], ["H", "2a", 0.0812, 0.2316, 0.3102], ["H", "2a", 0.1447, 0.6172, 0.5207], ["H", "2a", 0.2239, 0.8512, 0.9152], ["H", "2a", 0.3715, 0.3232, 0.5138], ["H", "2a", 0.3454, 0.4443, 0.0567], ["H", "2a", 0.4485, 0.3216, 0.1801], ["O", "2a", 0.0812, 0.1979, 0.9586], ["O", "2a", 0.462, 0.4982, 0.3531], ["N", "2a", 0.3254, 0.0609, 0.8155]], "relaxed_in": "r²SCAN+rVV10", "starting_structure": "a measured one from the Crystallography Open Database"}, "ground_state": {"method": "r²SCAN+rVV10", "program": "our DFT code", "energy_above_hull_meV_per_atom": 189, "magnetic_order": "none"}, "notes_on_the_results": {"notes": ["What a shell has below the lowest energy that is counted, as in the 2s bands of N, O and F, is left out, so its count can be short. That limit may run through a band here, so the marks and centres of N 2p may depend on it.", "The remaining notes are on the crystal's structure and ground state.", "Its volume ends 11% smaller and its cell's a ends 7% shorter than in the measured structure from which it began. The calculation leaves out thermal and zero-point expansion."]}, "run_times": {"this_property": ["Our DFT code, r²SCAN+rVV10 single point with density of states (38 atoms, 84 k-points, 525-point k-mesh for the density of states): 75 s on 16 vCPUs (AMD EPYC)."]}}